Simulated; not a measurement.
{"series": "surface segregation, as the crystal changes (dopant: Be; its sublattice: cation sites; face: (110); cover: none)", "what_changes": "the crystal", "about": "These values are gathered from the members' own records, and the series may have further members that aren't given here. A pair of members is compared in the methods that have both. The methods disagree on it if two put it in opposite orders, each by more than any stated margin, and it's otherwise too close to tell if one is within that margin. Signs are counted likewise. A percentage is null where the mean size is within the margin. Agreement between methods doesn't show that they're right.", "quantities": [{"quantity": "the segregation energy from a deep layer to the lowest site in the outermost layer of the atoms that it replaces, with any cover left in place, in eV", "methods_and_checks": ["Plane-wave PAW DFT on slabs in the DFT code, with no zero-point terms. The structures were relaxed with r²SCAN+rVV10, and any other method is a single point on those. This sort of step missed our check against measurements. Against 6 measured segregation enthalpies on Si(001) and Ge(001), r²SCAN+rVV10 was off by 0.29 eV on average (53% of their mean size), and too low in 4. On the same structures the error was 0.30 eV (53%) in HSE06-D3(BJ), 0.26 eV (47%) in rev-vdW-DF2, 0.28 eV (51%) in RPBE. Of 9 differences over 0.3 eV between those cases, r²SCAN+rVV10 had the right sign in 8, and was off by 0.39 eV (72%) on average. The references are all one laboratory's, from growth that may not have reached equilibrium, and no compound was checked. RPBE has no dispersion term, so can put a state that dispersion binds, as it does a large adsorbed molecule, far too high. The methods' agreement is therefore also counted without it. "], "members": [{"member": "AlAs", "note": "Its own record lists a doubt. The program warned of one of its states in HSE06-D3(BJ).", "r²SCAN+rVV10": -0.43, "HSE06-D3(BJ)": -0.62, "rev-vdW-DF2": -0.13, "RPBE": -0.13}, {"member": "AlSb", "note": "Its own record lists a doubt. The program warned of one of its states in HSE06-D3(BJ).", "r²SCAN+rVV10": -0.16, "HSE06-D3(BJ)": -0.3, "rev-vdW-DF2": 0.09, "RPBE": 0.08}, {"member": "GaAs", "note": "The program warned of one of its states in HSE06-D3(BJ).", "r²SCAN+rVV10": 0.15, "HSE06-D3(BJ)": 0.01, "rev-vdW-DF2": 0.43, "RPBE": 0.44}, {"member": "GaP", "note": "The program warned of one of its states in HSE06-D3(BJ).", "r²SCAN+rVV10": -0.08, "HSE06-D3(BJ)": -0.27, "rev-vdW-DF2": 0.22, "RPBE": 0.21}, {"member": "GaSb", "note": "The program warned of one of its states in HSE06-D3(BJ).", "r²SCAN+rVV10": 0.28, "HSE06-D3(BJ)": 0.3, "rev-vdW-DF2": 0.44, "RPBE": 0.45}, {"member": "InAs", "note": "Its own record lists a doubt. The program warned of one of its states in HSE06-D3(BJ).", "r²SCAN+rVV10": 0.05, "HSE06-D3(BJ)": -0.1, "rev-vdW-DF2": 0.37, "RPBE": 0.33}, {"member": "InP", "note": "Its own record lists a doubt. The program warned of one of its states in HSE06-D3(BJ).", "r²SCAN+rVV10": -0.19, "HSE06-D3(BJ)": -0.4, "rev-vdW-DF2": 0.14, "RPBE": 0.07}, {"member": "InSb", "note": "The program warned of one of its states in HSE06-D3(BJ).", "r²SCAN+rVV10": 0.3, "HSE06-D3(BJ)": 0.29, "rev-vdW-DF2": 0.45, "RPBE": 0.45}], "agreement": {"margin": 0.03, "all methods but RPBE": {"on_each_member's_sign": {"agree": 3, "disagree": 4, "too_close_to_tell": 1}, "on_each_pair's_order": {"agree": 23, "disagree": 1, "too_close_to_tell": 4}}, "all methods": {"on_each_member's_sign": {"agree": 3, "disagree": 4, "too_close_to_tell": 1}, "on_each_pair's_order": {"agree": 23, "disagree": 1, "too_close_to_tell": 4}}, "HSE06-D3(BJ) against r²SCAN+rVV10": {"on_each_member's_sign": {"agree": 6, "disagree": 1, "too_close_to_tell": 1}, "on_each_pair's_order": {"agree": 25, "disagree": 0, "too_close_to_tell": 3}, "mean_difference": -0.126, "mean_absolute_difference_as_percent_of_the_mean_size": 64.0, "mean_absolute_difference_in_changes_between_members_as_percent_of_their_mean_size": 31.3}, "rev-vdW-DF2 against r²SCAN+rVV10": {"on_each_member's_sign": {"agree": 5, "disagree": 3}, "on_each_pair's_order": {"agree": 24, "disagree": 0, "too_close_to_tell": 4}, "mean_difference": 0.261, "mean_absolute_difference_as_percent_of_the_mean_size": 127.4, "mean_absolute_difference_in_changes_between_members_as_percent_of_their_mean_size": 26.2}, "RPBE against r²SCAN+rVV10": {"on_each_member's_sign": {"agree": 5, "disagree": 3}, "on_each_pair's_order": {"agree": 24, "disagree": 0, "too_close_to_tell": 4}, "mean_difference": 0.247, "mean_absolute_difference_as_percent_of_the_mean_size": 120.7, "mean_absolute_difference_in_changes_between_members_as_percent_of_their_mean_size": 21.4}}}, {"quantity": "the segregation energy from a deep layer to the lowest site in the second outermost layer of the atoms that it replaces, with any cover left in place, in eV", "methods_and_checks": ["Plane-wave PAW DFT on slabs in the DFT code, with no zero-point terms. The structures were relaxed with r²SCAN+rVV10, and any other method is a single point on those. This sort of step missed our check against measurements. Against 6 measured segregation enthalpies on Si(001) and Ge(001), r²SCAN+rVV10 was off by 0.29 eV on average (53% of their mean size), and too low in 4. On the same structures the error was 0.30 eV (53%) in HSE06-D3(BJ), 0.26 eV (47%) in rev-vdW-DF2, 0.28 eV (51%) in RPBE. Of 9 differences over 0.3 eV between those cases, r²SCAN+rVV10 had the right sign in 8, and was off by 0.39 eV (72%) on average. The references are all one laboratory's, from growth that may not have reached equilibrium, and no compound was checked. RPBE has no dispersion term, so can put a state that dispersion binds, as it does a large adsorbed molecule, far too high. The methods' agreement is therefore also counted without it. "], "members": [{"member": "AlAs", "note": "Its own record lists a doubt. The program warned of one of its states in HSE06-D3(BJ).", "r²SCAN+rVV10": -0.14, "HSE06-D3(BJ)": -0.38, "rev-vdW-DF2": 0.07, "RPBE": 0.11}, {"member": "AlSb", "note": "Its own record lists a doubt. The program warned of one of its states in HSE06-D3(BJ).", "r²SCAN+rVV10": 0.04, "HSE06-D3(BJ)": -0.17, "rev-vdW-DF2": 0.2, "RPBE": 0.24}, {"member": "GaAs", "note": "The program warned of one of its states in HSE06-D3(BJ).", "r²SCAN+rVV10": 0.13, "HSE06-D3(BJ)": 0.1, "rev-vdW-DF2": 0.17, "RPBE": 0.18}, {"member": "GaP", "note": "The program warned of one of its states in HSE06-D3(BJ).", "r²SCAN+rVV10": 0.06, "HSE06-D3(BJ)": -0.02, "rev-vdW-DF2": 0.14, "RPBE": 0.15}, {"member": "GaSb", "note": "The program warned of one of its states in HSE06-D3(BJ).", "r²SCAN+rVV10": 0.13, "HSE06-D3(BJ)": 0.11, "rev-vdW-DF2": 0.17, "RPBE": 0.17}, {"member": "InAs", "note": "Its own record lists a doubt. The program warned of one of its states in HSE06-D3(BJ).", "r²SCAN+rVV10": 0.04, "HSE06-D3(BJ)": -0.19, "rev-vdW-DF2": 0.25, "RPBE": 0.25}, {"member": "InP", "note": "Its own record lists a doubt. The program warned of one of its states in HSE06-D3(BJ).", "r²SCAN+rVV10": -0.13, "HSE06-D3(BJ)": -0.41, "rev-vdW-DF2": 0.08, "RPBE": 0.06}, {"member": "InSb", "note": "The program warned of one of its states in HSE06-D3(BJ).", "r²SCAN+rVV10": 0.13, "HSE06-D3(BJ)": 0.09, "rev-vdW-DF2": 0.15, "RPBE": 0.16}], "agreement": {"margin": 0.03, "all methods but RPBE": {"on_each_member's_sign": {"agree": 3, "disagree": 4, "too_close_to_tell": 1}, "on_each_pair's_order": {"agree": 12, "disagree": 6, "too_close_to_tell": 10}}, "all methods": {"on_each_member's_sign": {"agree": 3, "disagree": 4, "too_close_to_tell": 1}, "on_each_pair's_order": {"agree": 12, "disagree": 8, "too_close_to_tell": 8}}, "HSE06-D3(BJ) against r²SCAN+rVV10": {"on_each_member's_sign": {"agree": 5, "disagree": 2, "too_close_to_tell": 1}, "on_each_pair's_order": {"agree": 21, "disagree": 0, "too_close_to_tell": 7}, "mean_difference": -0.141, "mean_absolute_difference_as_percent_of_the_mean_size": 141.2, "mean_absolute_difference_in_changes_between_members_as_percent_of_their_mean_size": 102.6}, "rev-vdW-DF2 against r²SCAN+rVV10": {"on_each_member's_sign": {"agree": 6, "disagree": 2}, "on_each_pair's_order": {"agree": 12, "disagree": 4, "too_close_to_tell": 12}, "mean_difference": 0.121, "mean_absolute_difference_as_percent_of_the_mean_size": 121.3, "mean_absolute_difference_in_changes_between_members_as_percent_of_their_mean_size": 79.6}, "RPBE against r²SCAN+rVV10": {"on_each_member's_sign": {"agree": 6, "disagree": 2}, "on_each_pair's_order": {"agree": 12, "disagree": 6, "too_close_to_tell": 10}, "mean_difference": 0.133, "mean_absolute_difference_as_percent_of_the_mean_size": 132.5, "mean_absolute_difference_in_changes_between_members_as_percent_of_their_mean_size": 84.5}}}]}